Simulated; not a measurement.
{"formula": "Ag2AsSe2S", "space_group": "Cmc2_1", "property": "Bader charges", "method": {"name": "r²SCAN+rVV10, with Bader's analysis of the density", "program": "our DFT code", "known_error": "In our tests on over 100 crystals, our DFT code's and VASP's mean charges of an element differed by 0.01 e in the median, and by about 0.3 e at most, in perchlorates, where our DFT code's match a calculation with all the electrons."}, "notes": ["A Bader charge is not an oxidation state: in a salt it's usually smaller, and in an alloy it also counts how the atoms share the space.", "Our own script averages the atoms' charges, and gives any maximum of the density on a bond between two like atoms of a non-metal or metalloid to those atoms.", "Electrons between the atoms, as in an electride, count as an atom's unless the density has a maximum there.", "The remaining notes are on the crystal's structure and ground state.", "r²SCAN+rVV10 puts Cu's and Ag's filled d levels too high, so such a compound's gap is typically 0.6 to 1.1 eV too narrow, and can close."], "structure": {"cell": {"a": 11.401, "b": 6.723, "c": 7.615}, "sites": [["Ag", "8b", 0.1406, 0.1612, 0], ["As", "4a", 0, 0.3666, 0.4345], ["Se", "8b", 0.166, 0.1835, 0.3338], ["S", "4a", 0, 0.3485, 0.795]], "relaxed_in": "r²SCAN+rVV10", "starting_structure": "a calculated one from the Alexandria database"}, "values": {"mean_charges_e": {"Ag": 0.36, "As": 0.71, "Se": -0.43, "S": -0.58}, "mean_basin_volumes_Å3": {"Ag": 22.3, "As": 19.4, "Se": 28.4, "S": 25.1}}, "ground_state": {"method": "r²SCAN+rVV10", "program": "our DFT code", "energy_above_hull_meV_per_atom": 94, "magnetic_order": "none"}, "run_times": {"this_property": ["Our DFT code, r²SCAN+rVV10 single point with Bader charges (12 atoms, 360 k-points): 23 s on 16 vCPUs (AMD EPYC)."]}}